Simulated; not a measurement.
{"formula": "K2NaMnF6", "space_group": "I4/mmm", "property": "Bader charges", "method": {"name": "r²SCAN+U (U = 1.7 eV on Mn), with Bader's analysis of the density", "program": "our DFT code", "known_error": "In our tests on over 100 crystals, our DFT code's and VASP's mean charges of an element differed by 0.01 e in the median, and by about 0.3 e at most, in perchlorates, where our DFT code's match a calculation with all the electrons."}, "notes": ["Sites are numbered by element in the order of the structure's list, and are given only where an element's atoms differ by 0.05 e or more.", "A Bader charge is not an oxidation state: in a salt it's usually smaller, and in an alloy it also counts how the atoms share the space.", "Our own script averages the atoms' charges, and gives any maximum of the density on a bond between two like atoms of a non-metal or metalloid to those atoms.", "The remaining notes are on the crystal's structure and ground state.", "In our tests on five chlorides and bromides, the gap in r²SCAN with a U was up to 1.5 eV too narrow. We have tested no fluoride, whose gap may be several eV too narrow.", "r²SCAN+U can choose the wrong magnetic order, or give one to a crystal that really has none."], "caution": "The crystal's structure or ground state is in some doubt; see the notes after the results.", "values": {"mean_charges_e": {"K": 0.9, "Na": 0.9, "Mn": 2.03, "F": -0.79}, "charges_of_unlike_sites_e": {"F1": -0.84, "F2": -0.76}, "mean_basin_volumes_Å3": {"K": 19.0, "Na": 7.3, "Mn": 7.3, "F": 15.0}}, "structure": {"cell": {"a": 5.76, "c": 8.576}, "sites": [["K", "4d", 0, 0.5, 0.25], ["Na", "2a", 0, 0, 0], ["Mn", "2b", 0, 0, 0.5], ["F", "4e", 0, 0, 0.2573], ["F", "8h", 0.2712, 0.2712, 0]], "relaxed_in": "r²SCAN+U (U = 1.7 eV on Mn)", "starting_structure": "a calculated one from the Materials Project"}, "ground_state": {"method": "r²SCAN+U", "program": "our DFT code", "energy_above_hull_meV_per_atom": 0, "magnetic_order": "ferromagnetic", "kind_of_order_is_decided_in_this_method": false}, "notes_on_the_results": {"notes": ["The remaining notes are on the crystal's structure and ground state.", "The magnetic order is undecided, since the lowest states are too close to rank with confidence.", "The gap depends on the order: in r²SCAN+U and on the same k-points, another state, with opposed spins and no net moment, has a gap that is 0.17 eV wider."]}, "run_times": {"this_property": ["Our DFT code, r²SCAN+U single point with Bader charges (10 atoms, 432 k-points, spin-polarised): 32 s on 4 vCPUs (AMD EPYC)."]}}